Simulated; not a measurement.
{"step": "AlH2F* → AlHF* + H*", "face": "Al₃Ti(110)", "about": "Part of a network of reactions for the thermal atomic layer deposition of Al3Ti on itself. The slab was cut from the crystal at rev-vdW-DF2's lattice (a = 3.833, c = 8.610 Å), and is 8.1 Å thick, with its lowest 57% of atoms held and Al outermost. In rev-vdW-DF2 it had the lowest surface energy of 23 endings of 9 low-index faces that aren't polar, each in its smallest cell, at chemical potentials midway between those of the film's equilibria with its two neighbouring solids. In rev-vdW-DF2's tests of this slab with Cl, CO and an adatom, a finer k-mesh than the energies' moved an energy of adsorption by up to 0.03 eV (1.9%), a wider cell (where the site was the same) by 0.007 eV (0.5%), and more held layers by 0.07 eV (4.5%), where the percentages are of those energies' mean size.", "method": "Plane-wave PAW DFT in our DFT code. rev-vdW-DF2 made the structures and vibrations, from starts that learned potentials proposed, and r²SCAN+rVV10, optB88-vdW and RPBE are single points on those structures. optB88-vdW is close kin to rev-vdW-DF2, so their agreement shows little, and RPBE has no dispersion, so it binds large fragments too weakly. A star marks what is adsorbed. Each fragment is alone in its cell on a clean face, where a film that grows is crowded and rough. Energies are electronic, with no zero-point energy unless they say so. The slab is Al66Ti18, with its lowest 48 atoms held, in a cell of 1.40 nm² by 25 Å, with a dipole correction. Its k-mesh is 2×2 shifted for structures and 3×3 shifted for energies, which are extrapolated from a Gaussian smearing of 0.2 eV. Each energy had a search for lower electronic states. rev-vdW-DF2's also tested for a magnet, and the other methods have spin only where it found one. Wavenumbers are with the slab held still, so by the reduced mass the stretch of a bond to one of its atoms is too low, by up to about half where that atom is much the lighter. Reactants and products are each at their lowest found, and apart, from runs that aren't among those timed here. Free molecules and solids were relaxed in rev-vdW-DF2 too, in cells and meshes of their own, and each method has one cutoff for them and the slab. Atoms count as bonded within 1.22 times the sum of their covalent radii plus 0.1 Å, and hollows of different stacking aren't told apart.", "search": "The learned potential PET-MAD began 18 scans and 40 guesses with the bonds half made, and refined the lowest, which it also tried at 24 other places. Another learned potential climbed from 32 copies of the lowest tops. DFT tried 3 of the lowest paths, and a lower one may exist. Moves between sites and conformers are taken to be faster than the step. One calculator jumped between all these structures, which is the likely cause of any warning on its trajectory's energy.", "known_errors": ["Against 15 barriers of small molecules on Ru, Rh, Ir and NiAl, derived from measurements (three are those of functionals that match molecular beams, one of them RPBE), the mean absolute error was 0.41 eV (46% of the mean size) in rev-vdW-DF2, 0.50 (55%) in r²SCAN+rVV10, 0.35 (39%) in optB88-vdW and 0.16 (18%) in RPBE. On average rev-vdW-DF2 put the 7 from the gas 0.56 eV (77%) too low, the 5 splittings on the surface 0.29 eV (31%) too low and the 3 recombinations 0.28 eV (22%) too high. In rev-vdW-DF2, 29 differences between them of over 0.2 eV (0.87 on average) were 58% off, and 86% had the right sign. So rev-vdW-DF2 missed our pass mark (0.2 eV and 25%, with differences under 50% off and 85% right in sign). RPBE met it. Trends between faces are barely tested. No measured case had a halogen, a precursor or a large ligand, or was on Mo or a silicide.", "In all 26 whole reactions that were checked against tabulated enthalpies (of metal halides, carbonyls and RuO₄), all four methods put the way from the gaseous precursor to the film too far uphill, by a mean 1.6 to 1.9 eV a molecule (47% to 57% of the mean size). Their spread doesn't show this error, and how it's shared among the steps is unknown.", "A random 162 steps were searched again on PET-MAD alone, about three times as hard and from another seed. In rev-vdW-DF2 its top was over 0.1 eV lower (about 14% of a typical barrier) in 24, and that much higher in 11. Only 10 of the lower ones were converged saddles that lead to the products, and those were at most 0.5 eV lower.", "As a test of the program alone, VASP made r²SCAN+rVV10 single points on the same structures for 1099 steps of smaller fragments without spin. Its barriers differed from our DFT code's by a mean 0.004 eV (0.6% of their mean size), and by at most 0.03."], "outcome": "The top is a saddle that was converged on DFT's forces, with a negative curvature along its mode. DFT relaxations from its two sides gave the structures before and after it. Those could stop at 0.05 eV/Å, so either may be a shelf and no true minimum.", "top_above_the_reactants_eV": {"r²SCAN+rVV10": 0.42, "optB88-vdW": 0.41}, "top_above_the_free_molecule_eV": {"rev-vdW-DF2": -1.44, "r²SCAN+rVV10": -1.69, "optB88-vdW": -1.38, "RPBE": -0.99, "range": "0.70 eV, 51% of their mean size (0.31 eV without RPBE)", "signs": "agree"}, "reaction_energy_eV": {"rev-vdW-DF2": 0.03, "r²SCAN+rVV10": 0.04, "optB88-vdW": 0.07, "RPBE": 0.11, "range": "0.08 eV, of values near zero (0.04 eV without RPBE)", "signs": "too near zero to tell"}, "rates": {"about": "By transition-state theory, at kT/h over the highest in free energy of the top and the two sides, with no tunnelling, diffusion or count of equivalent paths. Where two fragments meet, a constant is per site, and is to be multiplied by both coverages. The adsorbate's atoms vibrate harmonically on a rigid slab, with imaginary modes and those under 50 cm⁻¹ raised to that, which understates the entropy of what is loosely bound.", "°C": [200, 300, 400], "forward": {"rev-vdW-DF2_zero_point_change_to_the_top_eV": -0.07, "rev-vdW-DF2_prefactor_over_the_top_at_300_°C_per_s": "1.7e+13", "log10_rate_constant_per_s": {"rev-vdW-DF2": [9.7, 10.4, 10.9], "r²SCAN+rVV10": [9.4, 10.1, 10.6], "optB88-vdW": [9.5, 10.2, 10.7], "RPBE": [9.7, 10.4, 10.8], "range": [0.3, 0.3, 0.3], "range_without_RPBE": [0.3, 0.3, 0.3]}}, "backward": {"rev-vdW-DF2_zero_point_change_to_the_top_eV": -0.05, "rev-vdW-DF2_prefactor_over_the_top_at_300_°C_per_s": "1.2e+13", "log10_rate_constant_per_s": {"rev-vdW-DF2": [9.7, 10.3, 10.8], "r²SCAN+rVV10": [9.5, 10.2, 10.7], "optB88-vdW": [9.9, 10.5, 11.0], "RPBE": [10.5, 11.0, 11.4], "range": [1.0, 0.8, 0.7], "range_without_RPBE": [0.4, 0.3, 0.3]}}, "from_the_gas": {"about": "Of an ideal gas that is trapped at every collision, and then either leaves or takes this step, on 15 sites a nm².", "collisions_per_site_and_s_at_10_Pa": [12000.0, 11000.0, 9800.0], "log10_chance_per_collision": {"rev-vdW-DF2": [0.0, 0.0, 0.0], "r²SCAN+rVV10": [0.0, 0.0, 0.0], "optB88-vdW": [0.0, 0.0, 0.0], "RPBE": [0.0, 0.0, 0.0], "range": [0.0, 0.0, 0.0], "range_without_RPBE": [0.0, 0.0, 0.0]}}}, "in_rev-vdW-DF2": {"apart": {"AlH2F*": "Al to 4 Al and 1 Ti; F to 1 Al; H to 1 Al", "AlHF*": "Al to 4 Al and 1 Ti; F to 1 Al", "H*": "H to 2 Al and 1 Ti"}, "along_the_path": {"before": {"eV_against_the_top_on_the_structures_mesh": -0.4, "parting_Al1–H4_Å": 1.83, "bonded": "Al to 4 Al and 1 Ti; F to 1 Al; H to 1 Al"}, "top": {"eV_against_the_top_on_the_structures_mesh": 0.0, "parting_Al1–H4_Å": 2.92, "bonded": "Al to 4 Al and 1 Ti; F to 1 Al; H to 1 Al"}, "after": {"eV_against_the_top_on_the_structures_mesh": -0.08, "parting_Al1–H4_Å": 3.45, "bonded": "Al to 4 Al and 1 Ti; F to 1 Al; H to 2 Al"}}, "at_the_top": {"bonds_to_the_slab_Å": {"Al1–Ti(s)": [2.68], "Al1–Al(s)": [2.8, 2.88, 2.9, 3.06], "F2–Al(s)": [1.89], "H4–Al(s)": [1.68]}, "own_bonds_Å": {"Al1–F2": 1.87, "Al1–H3": 1.59}, "bader_charge_e": -1.29, "bader_charges_e": {"Al1": 1.12, "F2": -0.97, "H3": -0.7, "H4": -0.74}, "work_function_eV": {"clean": 4.3, "with_it": 4.56}, "d_band_centre_of_the_bonded_atoms_when_clean_eV": 1.23, "largest_move_of_a_slab_atom_Å": 0.13, "wavenumbers_cm-1": "470i 102 130 171 233 295 400 406 440 591 1456 1839", "structure_Å": "Al1 0.00 0.00 1.38; F2 -1.21 -1.36 1.84; H3 0.63 0.42 2.79; H4 -2.20 1.92 1.44; Ti(s) 0.10 0.10 -1.29; Al(s) -1.36 -2.08 0.10; Al(s) 1.48 2.28 -0.03; Al(s) 1.46 -2.05 -0.06; Al(s) -1.27 2.23 0.07"}}, "notes": ["No barrier was sought between the gas and its adsorbed state."], "run_times": ["a search for a fragment's poses with the learned potential PET-MAD (88 atoms): 172 s on 16 vCPUs (Intel Xeon).", "a search for a step's saddles with the learned potential PET-MAD (88 atoms): 446 s on 16 vCPUs (AMD EPYC).", "rev-vdW-DF2 search for a saddle and its ends in our DFT code, with the learned potential PET-MAD choosing the steps, 2 runs (88 atoms): 234 to 2,187 s each on 16 vCPUs (Intel Xeon).", "rev-vdW-DF2 relaxation of a slab in our DFT code (84 atoms): 22 s on 16 vCPUs (AMD EPYC).", "rev-vdW-DF2 single point on a slab in our DFT code, with a search for lower electronic states, 3 runs (84 to 88 atoms): 16 to 418 s each on 16 vCPUs (AMD EPYC, Intel Xeon).", "r²SCAN+rVV10 single point on a slab in our DFT code, with a search for lower electronic states, 2 runs (84 to 88 atoms): 87 to 125 s each on 16 vCPUs (AMD EPYC).", "optB88-vdW single point on a slab in our DFT code, with a search for lower electronic states, 2 runs (84 to 88 atoms): 23 to 30 s each on 16 vCPUs (AMD EPYC).", "RPBE single point on a slab in our DFT code, with a search for lower electronic states, 2 runs (84 to 88 atoms): 21 to 182 s each on 16 vCPUs (AMD EPYC, Intel Xeon).", "searches for saddles and their ends with a learned potential, and not DFT (88 atoms): 16 s on one shared H100.", "rev-vdW-DF2 force constants of an adsorbate by finite differences in our DFT code (88 atoms): 338 s on 16 vCPUs (Intel Xeon)."]}